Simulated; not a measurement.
{"molecule": "CH3CHFCH3", "what": "How 2-fluoropropane ionises, takes up an electron and breaks into ions, in the gas", "formula": "C3H7F", "smiles": "CC(F)C", "about": "Each species is calculated as one molecule in vacuum, in its lowest form found. Molecules are chosen to fill series, and some have never been made.", "series": ["The ions of fluoropropanes, in the gas", "Ions by the loss of F from fluoropropanes, in the gas", "Ions by the loss of CH3 from fluoropropanes, in the gas", "Ions by the loss of H from fluoropropanes, in the gas"], "method": {"program": "PySCF 2.15.1, with density fitting. Our own code converges most of its orbitals, by direct minimisation, moves the atoms, and does some of its sums in a faster order.", "structures": "Relaxed in ωB97X-D3(BJ) and def2-TZVP (def2-SVP on C and H past 12 atoms), with core potentials beyond Kr, and with diffuse s and p functions for an anion. Differences of its forces gave the harmonic vibrations. Hirshfeld's charges and spins rest on spherical, spin-restricted Hartree–Fock atoms in their ground configurations, with fractional fillings.", "search": "A neutral's shapes, conformers and spins were searched with the learned potential OrbMol-v2, and then with DFT. Each ion was relaxed in its likely spins, first in def2-SVP, from the neutral's structure, from forms that the potential proposed and, with up to 8 atoms, from stretched and bent ones. It's the lowest form that any start reached, even if its bonds changed. Other isomers weren't searched for, and may lie lower.", "energies": "Differences of single points on those structures, with all electrons and scalar relativity (X2C), in x2c-TZVPPall with diffuse s, p and d functions (on H, x2c-TZVPall with a diffuse s). Each electronic state is the lowest found in ωB97X-D3(BJ), and the other methods start from it. Open shells are unrestricted, and so is a singlet where that was found to lower it. The main method is ωB97M-V, whose VV10 term is added after convergence, and B2GP-PLYP is a double hybrid. Each species has the spin that is lowest in ωB97M-V, unless all three other functionals put another lower. PBE0, and r²SCAN more so, tend to spread a hole or an extra electron too widely, which makes such ions too stable. An anion counts only if it holds its electron, in ωB97M-V and at its own structure, since the energy of one that doesn't depends on the basis.", "CCSD(T)": "On BHandHLYP's determinant of the same state, in x2c-QZVPPall with diffuse s to f functions (on H, x2c-TZVPPall with diffuse s and p). The empty orbitals are cut to the natural ones with fillings over about 10⁻⁴, and MP2 adds the rest. The valence is correlated, with the outer core of groups 1 to 12 and the filled d shell of groups 13 and 14. It isn't extrapolated to a complete basis.", "shared_terms": "Every method's value includes the same spin–orbit shift, from two-component X2C with Boettger's screening, in a split-valence basis, with 30% exact and 70% non-collinear Slater exchange, whose spin part is scaled where a transition metal's spin would otherwise change. In tests that scaling itself lowered a state by up to 0.14 eV (2% of an ionisation energy), and which states had it isn't recorded. The shift can also miss much of a degenerate level's lowering, which matters most in small radicals of heavy metals. Adiabatic values and thresholds are for 0 K, with the same unscaled zero-point energies. Vertical ones have none. An affinity is positive where the anion lies below the neutral.", "neutrals_whose_search_was_refined_in_PBE0-D3(BJ)_in_dft": ["iPr", "CH3"]}, "checks_against_measurements": ["On 58 measured vertical ionisation energies of main-group molecules (all closed-shell, and mostly halides, hydrides and organics), ωB97M-V is off by a mean of 0.14 eV (1.3%), which passes the limit of 3% that was set beforehand, as do its trends. Its mean signed error is -0.7%, and its largest is 0.64 eV. Its differences between related molecules are 8% off, and 123 of the 123 that are clearly not zero have the right sign. The other methods' mean errors are PBE0-D3(BJ) 2.6% on 58, r²SCAN-D4 3.9% on 58, B2GP-PLYP-D3(BJ) 1.5% on 58, CCSD(T) 0.8% on 57.", "On 34 measured adiabatic ionisation energies of main-group molecules (mostly small hydrides, halides and alkyls, and none of Ga, In, Sn or Zn), ωB97M-V is off by a mean of 0.16 eV (1.6%), which passes the limit of 3% that was set beforehand, as do its trends. Its mean signed error is -1.5%, and its largest is 0.49 eV. Its differences between related molecules are 6% off, and 62 of the 63 that are clearly not zero have the right sign. The other methods' mean errors are PBE0-D3(BJ) 2.0% on 52, r²SCAN-D4 2.6% on 52, B2GP-PLYP-D3(BJ) 1.4% on 52, CCSD(T) 0.7% on 52. Cases that ωB97M-V was probably fitted to don't count for it.", "On 16 measured thresholds of dissociative ionisation (of halomethanes, three hydrides and three carbonyls), ωB97M-V is off by a mean of 0.25 eV (2.1%), which passes the limit of 3% that was set beforehand, as do its trends. Its mean signed error is -2.1%, and its largest is 0.86 eV. Its differences between related molecules are 8% off, and 20 of the 21 that are clearly not zero have the right sign. The other methods' mean errors are PBE0-D3(BJ) 0.8% on 16, r²SCAN-D4 2.1% on 16, B2GP-PLYP-D3(BJ) 4.0% on 16, CCSD(T) 1.0% on 14.", "Vertical affinities and the other thresholds have no check of their own."], "check_of_the_search": "120 of these molecules, of up to 25 atoms, were drawn at random and calculated again from other starts, with twice the search. Of 63 main-group ones, 59 kept their ionisation energies and adiabatic affinity within 0.05 eV (about 0.5% of an ionisation energy), and in 1 a value changed by over 0.2 eV or only one search found the ion. Of 57 with a transition metal, 54 kept their ionisation energies and adiabatic affinity within 0.05 eV (about 0.5% of an ionisation energy), and in none a value changed by over 0.2 eV or only one search found the ion.", "check_in_a_second_code": "Psi4 1.11 repeated ωB97M-V's single points for 56 small molecules drawn at random, from its own first guess and with no search for the electronic state. Of 99 adiabatic ionisation energies and affinities, 88 agree within 0.02 eV (about 0.2% of an ionisation energy, or 1% of an affinity), and 9 differ by over 0.1 eV. In 8 of those Psi4's total energies are the higher, as they would be if it stopped in a higher state. The median difference is 0.3 meV. ", "doubts": ["Some of these results are doubtful; see the notes after them."], "ionisation": {"vertical_ionisation_energy": {"eV": {"ωB97M-V": 11.81, "PBE0-D3(BJ)": 11.6, "r²SCAN-D4": 11.33, "B2GP-PLYP-D3(BJ)": 11.91, "CCSD(T)": 12.17}, "agreement": "They agree on its sign, and span 0.84 eV (7% of ωB97M-V's).", "of_which_eV": {"spin–orbit": 0.0}}, "adiabatic_ionisation_energy": {"eV": {"ωB97M-V": 10.77, "PBE0-D3(BJ)": 10.66, "r²SCAN-D4": 10.48, "B2GP-PLYP-D3(BJ)": 10.81, "CCSD(T)": 10.95}, "agreement": "They agree on its sign, and span 0.47 eV (4% of ωB97M-V's).", "of_which_eV": {"zero-point": -0.12, "spin–orbit": 0.0}}, "the_ion's_relaxation_from_the_neutral's_structure_in_ωB97M-V_eV": -0.91, "the_orbital_that_is_emptied_in_ωB97M-V": {"percent_on": {"C 2p": 38, "H 1s": 30, "F 2p": 29}, "rms_radius_Å": 1.6, "without_that_electron_it_is_a": "doublet"}}, "attachment": {"notes": ["At the neutral's structure, CH3CHFCH3⁻ isn't bound in these calculations, so no vertical affinity is given.", "No form of CH3CHFCH3⁻ was found that holds its electron and lies less than 1 eV above CH3CHFCH3, in ωB97X-D3(BJ) and without zero-point energy."]}, "breaking": {"a_threshold_is": "The least energy that an electron has to bring, for two parts at rest in their lowest forms. An ion can appear later than that, since no barrier or rate of breaking is calculated, and attachment happens only at the molecule's resonances, which aren't calculated either. A negative threshold means that the step gives out energy. To break a bond into neutrals or an ion pair, an electron usually has to excite the molecule first, which can take several eV more than the energy given. Only the breaks that are listed were calculated, and another, such as one within a ligand or the loss of H2 or HX, may need less.", "breaks": [{"parts": [{"species": "iPr", "name": "isopropyl radical", "spins": {"iPr": "doublet", "iPr⁺": "singlet", "iPr⁻": "singlet"}, "in_ωB97M-V_eV": {"adiabatic ionisation energy": 7.24, "adiabatic electron affinity": -0.29}}, {"species": "F", "name": "fluorine atom", "spins": {"F": "doublet", "F⁺": "triplet", "F⁻": "singlet"}, "in_ωB97M-V_eV": {"adiabatic ionisation energy": 17.43, "adiabatic electron affinity": 3.34}}], "thresholds": [{"bond dissociation energy at 0 K": "CH3CHFCH3 → iPr + F", "eV": {"ωB97M-V": 4.91, "PBE0-D3(BJ)": 4.73, "r²SCAN-D4": 4.7, "B2GP-PLYP-D3(BJ)": 4.81, "CCSD(T)": 4.89}, "agreement": "They agree on its sign, and span 0.21 eV (4% of ωB97M-V's).", "of_which_eV": {"zero-point": -0.22, "spin–orbit": 0.0}}, {"dissociative ionisation": "e⁻ + CH3CHFCH3 → iPr⁺ + F + 2 e⁻", "eV": {"ωB97M-V": 12.15, "PBE0-D3(BJ)": 12.11, "r²SCAN-D4": 12.13, "B2GP-PLYP-D3(BJ)": 12.14, "CCSD(T)": 12.3}, "agreement": "They agree on its sign, and span 0.19 eV (2% of ωB97M-V's).", "of_which_eV": {"zero-point": -0.21, "spin–orbit": 0.0}, "dissociation_energy_of_CH3CHFCH3⁺_into_these_in_ωB97M-V_eV": 1.39}, {"dissociative ionisation": "e⁻ + CH3CHFCH3 → iPr + F⁺ + 2 e⁻", "eV": {"ωB97M-V": 22.34, "PBE0-D3(BJ)": 22.16, "r²SCAN-D4": 22.23, "B2GP-PLYP-D3(BJ)": 22.18, "CCSD(T)": 22.22}, "agreement": "They agree on its sign, and span 0.18 eV (1% of ωB97M-V's).", "of_which_eV": {"zero-point": -0.22, "spin–orbit": 0.0}, "dissociation_energy_of_CH3CHFCH3⁺_into_these_in_ωB97M-V_eV": 11.57}, {"dissociative attachment": "e⁻ + CH3CHFCH3 → iPr⁻ + F", "eV": {"ωB97M-V": 5.21, "PBE0-D3(BJ)": 5.14, "r²SCAN-D4": 5.13, "B2GP-PLYP-D3(BJ)": 5.16, "CCSD(T)": 5.12}, "agreement": "They agree on its sign, and span 0.09 eV (2% of ωB97M-V's).", "of_which_eV": {"zero-point": -0.27, "spin–orbit": 0.0}}, {"dissociative attachment": "e⁻ + CH3CHFCH3 → iPr + F⁻", "eV": {"ωB97M-V": 1.58, "PBE0-D3(BJ)": 1.51, "r²SCAN-D4": 1.42, "B2GP-PLYP-D3(BJ)": 1.46, "CCSD(T)": 1.55}, "agreement": "They agree on its sign, and span 0.16 eV (10% of ωB97M-V's).", "of_which_eV": {"zero-point": -0.22, "spin–orbit": 0.0}}, {"ion pair": "e⁻ + CH3CHFCH3 → iPr⁺ + F⁻ + e⁻", "eV": {"ωB97M-V": 8.82, "PBE0-D3(BJ)": 8.89, "r²SCAN-D4": 8.84, "B2GP-PLYP-D3(BJ)": 8.79, "CCSD(T)": 8.96}, "agreement": "They agree on its sign, and span 0.17 eV (2% of ωB97M-V's).", "of_which_eV": {"zero-point": -0.21, "spin–orbit": 0.0}}]}, {"parts": [{"species": "CH3CHF", "name": "1-fluoroethyl radical", "spins": {"CH3CHF": "doublet", "CH3CHF⁺": "singlet", "CH3CHF⁻": "singlet"}, "in_ωB97M-V_eV": {"adiabatic ionisation energy": 7.76, "adiabatic electron affinity": 0.09}}, {"species": "CH3", "name": "methyl radical", "spins": {"CH3": "doublet", "CH3⁺": "singlet", "CH3⁻": "singlet"}, "in_ωB97M-V_eV": {"adiabatic ionisation energy": 9.74, "adiabatic electron affinity": 0.05}}], "thresholds": [{"bond dissociation energy at 0 K": "CH3CHFCH3 → CH3CHF + CH3", "eV": {"ωB97M-V": 3.9, "PBE0-D3(BJ)": 3.74, "r²SCAN-D4": 3.5, "B2GP-PLYP-D3(BJ)": 3.78, "CCSD(T)": 3.89}, "agreement": "They agree on its sign, and span 0.40 eV (10% of ωB97M-V's).", "of_which_eV": {"zero-point": -0.35, "spin–orbit": 0.0}}, {"dissociative ionisation": "e⁻ + CH3CHFCH3 → CH3CHF⁺ + CH3 + 2 e⁻", "eV": {"ωB97M-V": 11.66, "PBE0-D3(BJ)": 11.66, "r²SCAN-D4": 11.46, "B2GP-PLYP-D3(BJ)": 11.65, "CCSD(T)": 11.78}, "agreement": "They agree on its sign, and span 0.32 eV (3% of ωB97M-V's).", "of_which_eV": {"zero-point": -0.32, "spin–orbit": 0.0}, "dissociation_energy_of_CH3CHFCH3⁺_into_these_in_ωB97M-V_eV": 0.89}, {"dissociative ionisation": "e⁻ + CH3CHFCH3 → CH3CHF + CH3⁺ + 2 e⁻", "eV": {"ωB97M-V": 13.63, "PBE0-D3(BJ)": 13.74, "r²SCAN-D4": 13.66, "B2GP-PLYP-D3(BJ)": 13.56, "CCSD(T)": 13.7}, "agreement": "They agree on its sign, and span 0.18 eV (1% of ωB97M-V's).", "of_which_eV": {"zero-point": -0.3, "spin–orbit": 0.0}, "dissociation_energy_of_CH3CHFCH3⁺_into_these_in_ωB97M-V_eV": 2.86}, {"dissociative attachment": "e⁻ + CH3CHFCH3 → CH3CHF⁻ + CH3", "eV": {"ωB97M-V": 3.81, "PBE0-D3(BJ)": 3.87, "r²SCAN-D4": 3.64, "B2GP-PLYP-D3(BJ)": 3.81, "CCSD(T)": 3.8}, "agreement": "They agree on its sign, and span 0.23 eV (6% of ωB97M-V's).", "of_which_eV": {"zero-point": -0.4, "spin–orbit": 0.0}}, {"dissociative attachment": "e⁻ + CH3CHFCH3 → CH3CHF + CH3⁻", "eV": {"ωB97M-V": 3.84, "PBE0-D3(BJ)": 3.82, "r²SCAN-D4": 3.63, "B2GP-PLYP-D3(BJ)": 3.83, "CCSD(T)": 3.84}, "agreement": "They agree on its sign, and span 0.21 eV (5% of ωB97M-V's).", "of_which_eV": {"zero-point": -0.38, "spin–orbit": 0.0}}, {"ion pair": "e⁻ + CH3CHFCH3 → CH3CHF⁺ + CH3⁻ + e⁻", "eV": {"ωB97M-V": 11.61, "PBE0-D3(BJ)": 11.73, "r²SCAN-D4": 11.59, "B2GP-PLYP-D3(BJ)": 11.7, "CCSD(T)": 11.73}, "agreement": "They agree on its sign, and span 0.14 eV (1% of ωB97M-V's).", "of_which_eV": {"zero-point": -0.35, "spin–orbit": 0.0}}]}, {"parts": [{"species": "CH3CFCH3", "spins": {"CH3CFCH3": "doublet", "CH3CFCH3⁺": "singlet", "CH3CFCH3⁻": "singlet"}, "in_ωB97M-V_eV": {"adiabatic ionisation energy": 6.97, "adiabatic electron affinity": 0.16}}, {"species": "H", "name": "hydrogen atom", "spins": {"H": "doublet", "H⁺": "singlet", "H⁻": "singlet"}, "in_ωB97M-V_eV": {"adiabatic ionisation energy": 13.45, "adiabatic electron affinity": 0.76}}], "thresholds": [{"bond dissociation energy at 0 K": "CH3CHFCH3 → CH3CFCH3 + H", "eV": {"ωB97M-V": 4.12, "PBE0-D3(BJ)": 3.92, "r²SCAN-D4": 3.86, "B2GP-PLYP-D3(BJ)": 4.04, "CCSD(T)": 4.16}, "agreement": "They agree on its sign, and span 0.30 eV (7% of ωB97M-V's).", "of_which_eV": {"zero-point": -0.38, "spin–orbit": 0.0}}, {"dissociative ionisation": "e⁻ + CH3CHFCH3 → CH3CFCH3⁺ + H + 2 e⁻", "eV": {"ωB97M-V": 11.09, "PBE0-D3(BJ)": 11.03, "r²SCAN-D4": 11.0, "B2GP-PLYP-D3(BJ)": 11.13, "CCSD(T)": 11.3}, "agreement": "They agree on its sign, and span 0.30 eV (3% of ωB97M-V's).", "of_which_eV": {"zero-point": -0.37, "spin–orbit": 0.0}, "dissociation_energy_of_CH3CHFCH3⁺_into_these_in_ωB97M-V_eV": 0.32}, {"dissociative ionisation": "e⁻ + CH3CHFCH3 → CH3CFCH3 + H⁺ + 2 e⁻", "eV": {"ωB97M-V": 17.57, "PBE0-D3(BJ)": 17.56, "r²SCAN-D4": 17.47, "B2GP-PLYP-D3(BJ)": 17.62, "CCSD(T)": 17.76}, "agreement": "They agree on its sign, and span 0.29 eV (2% of ωB97M-V's).", "of_which_eV": {"zero-point": -0.38, "spin–orbit": 0.0}, "dissociation_energy_of_CH3CHFCH3⁺_into_these_in_ωB97M-V_eV": 6.8}, {"dissociative attachment": "e⁻ + CH3CHFCH3 → CH3CFCH3⁻ + H", "eV": {"ωB97M-V": 3.96, "PBE0-D3(BJ)": 3.97, "r²SCAN-D4": 3.89, "B2GP-PLYP-D3(BJ)": 3.98, "CCSD(T)": 3.97}, "agreement": "They agree on its sign, and span 0.09 eV (2% of ωB97M-V's).", "of_which_eV": {"zero-point": -0.45, "spin–orbit": 0.0}}, {"dissociative attachment": "e⁻ + CH3CHFCH3 → CH3CFCH3 + H⁻", "eV": {"ωB97M-V": 3.36, "PBE0-D3(BJ)": 3.34, "r²SCAN-D4": 3.18, "B2GP-PLYP-D3(BJ)": 3.53, "CCSD(T)": 3.44}, "agreement": "They agree on its sign, and span 0.35 eV (10% of ωB97M-V's).", "of_which_eV": {"zero-point": -0.38, "spin–orbit": 0.0}}, {"ion pair": "e⁻ + CH3CHFCH3 → CH3CFCH3⁺ + H⁻ + e⁻", "eV": {"ωB97M-V": 10.33, "PBE0-D3(BJ)": 10.45, "r²SCAN-D4": 10.32, "B2GP-PLYP-D3(BJ)": 10.62, "CCSD(T)": 10.58}, "agreement": "They agree on its sign, and span 0.30 eV (3% of ωB97M-V's).", "of_which_eV": {"zero-point": -0.37, "spin–orbit": 0.0}}]}, {"parts": [{"species": "CH3CHFCH2", "spins": {"CH3CHFCH2": "doublet", "CH3CHFCH2⁺": "singlet", "CH3CHFCH2⁻": "singlet"}, "in_ωB97M-V_eV": {"adiabatic ionisation energy, to CH3CHFCH2⁺ (rearranged)": 6.72, "adiabatic electron affinity, to CH3CHFCH2⁻ (as loosely held pieces)": 1.77}, "notes": ["CH3CHFCH2⁺ has 1 stretched or broken C–H bond (2.03 Å) and 1 new C–H contact at a bonding distance (1.11 Å).", "CH3CHFCH2⁻ has 1 stretched or broken C–F bond (2.87 Å). Without the long bond, its pieces are C3H6 (Hirshfeld charge -0.25) and F (Hirshfeld charge -0.75)."]}, {"species": "H", "name": "hydrogen atom", "spins": {"H": "doublet", "H⁺": "singlet", "H⁻": "singlet"}, "in_ωB97M-V_eV": {"adiabatic ionisation energy": 13.45, "adiabatic electron affinity": 0.76}}], "thresholds": [{"bond dissociation energy at 0 K": "CH3CHFCH3 → CH3CHFCH2 + H", "eV": {"ωB97M-V": 4.37, "PBE0-D3(BJ)": 4.22, "r²SCAN-D4": 4.15, "B2GP-PLYP-D3(BJ)": 4.28, "CCSD(T)": 4.37}, "agreement": "They agree on its sign, and span 0.22 eV (5% of ωB97M-V's).", "of_which_eV": {"zero-point": -0.41, "spin–orbit": 0.0}}, {"dissociative ionisation": "e⁻ + CH3CHFCH3 → CH3CHFCH2⁺ (rearranged) + H + 2 e⁻", "eV": {"ωB97M-V": 11.09, "PBE0-D3(BJ)": 11.03, "r²SCAN-D4": 11.0, "B2GP-PLYP-D3(BJ)": 11.13, "CCSD(T)": 11.3}, "agreement": "They agree on its sign, and span 0.30 eV (3% of ωB97M-V's).", "of_which_eV": {"zero-point": -0.37, "spin–orbit": 0.0}, "dissociation_energy_of_CH3CHFCH3⁺_into_these_in_ωB97M-V_eV": 0.32}, {"dissociative ionisation": "e⁻ + CH3CHFCH3 → CH3CHFCH2 + H⁺ + 2 e⁻", "eV": {"ωB97M-V": 17.82, "PBE0-D3(BJ)": 17.86, "r²SCAN-D4": 17.75, "B2GP-PLYP-D3(BJ)": 17.86, "CCSD(T)": 17.98}, "agreement": "They agree on its sign, and span 0.23 eV (1% of ωB97M-V's).", "of_which_eV": {"zero-point": -0.41, "spin–orbit": 0.0}, "dissociation_energy_of_CH3CHFCH3⁺_into_these_in_ωB97M-V_eV": 7.05}, {"dissociative attachment": "e⁻ + CH3CHFCH3 → CH3CHFCH2⁻ (as loosely held pieces) + H", "eV": {"ωB97M-V": 2.6, "PBE0-D3(BJ)": 2.64, "r²SCAN-D4": 2.61, "B2GP-PLYP-D3(BJ)": 2.48, "CCSD(T)": 2.54}, "agreement": "They agree on its sign, and span 0.16 eV (6% of ωB97M-V's).", "of_which_eV": {"zero-point": -0.44, "spin–orbit": 0.0}}, {"dissociative attachment": "e⁻ + CH3CHFCH3 → CH3CHFCH2 + H⁻", "eV": {"ωB97M-V": 3.6, "PBE0-D3(BJ)": 3.64, "r²SCAN-D4": 3.47, "B2GP-PLYP-D3(BJ)": 3.78, "CCSD(T)": 3.65}, "agreement": "They agree on its sign, and span 0.31 eV (9% of ωB97M-V's).", "of_which_eV": {"zero-point": -0.41, "spin–orbit": 0.0}}, {"ion pair": "e⁻ + CH3CHFCH3 → CH3CHFCH2⁺ (rearranged) + H⁻ + e⁻", "eV": {"ωB97M-V": 10.33, "PBE0-D3(BJ)": 10.45, "r²SCAN-D4": 10.32, "B2GP-PLYP-D3(BJ)": 10.62, "CCSD(T)": 10.58}, "agreement": "They agree on its sign, and span 0.30 eV (3% of ωB97M-V's).", "of_which_eV": {"zero-point": -0.37, "spin–orbit": 0.0}}]}], "notes": ["In ωB97M-V the lowest dissociative ionisation here is e⁻ + CH3CHFCH3 → CH3CFCH3⁺ + H + 2 e⁻, at 11.09 eV. It's the lowest in the other methods too.", "In ωB97M-V the lowest dissociative attachment here is e⁻ + CH3CHFCH3 → iPr + F⁻, at 1.58 eV. It's the lowest in the other methods too."]}, "structures": [{"species": "CH3CHFCH3", "spin": "singlet", "starts_relaxed": {"by the learned potential": 16, "by DFT": 1}, "in_ωB97X-D3(BJ)": {"parts": [{"part": "CH3", "count": 1, "distances_Å": {"C–H": [1.092, 1.093, 1.093]}, "Hirshfeld_charge_e": 0.03}, {"part": "CH", "count": 1, "distances_Å": {"C–C": 1.515, "C–H": 1.096}, "Hirshfeld_charge_e": 0.07}, {"part": "F", "count": 1, "distances_Å": {"C–F": 1.405}, "Hirshfeld_charge_e": -0.12}, {"part": "CH3", "count": 1, "distances_Å": {"C–C": 1.515, "C–H": [1.092, 1.093, 1.093]}, "Hirshfeld_charge_e": 0.03}], "zero_point_energy_eV": 2.626, "atoms_Å": "C 0.000 0.000 0.000; C 1.272 0.068 0.820; F 1.272 1.280 1.528; C 2.536 0.007 -0.012; H -0.876 0.099 0.644; H -0.059 -0.958 -0.523; H -0.015 0.803 -0.741; H 1.278 -0.722 1.579; H 2.596 -0.950 -0.536; H 2.539 0.811 -0.753; H 3.417 0.112 0.623"}}, {"species": "CH3CHFCH3⁺", "spin": "doublet", "⟨S²⟩_in_ωB97M-V": 0.75, "starts_relaxed": {"by the learned potential": 34, "by DFT": 2}, "in_ωB97X-D3(BJ)": {"parts": [{"part": "CH3", "count": 1, "distances_Å": {"C–H": [1.087, 1.087, 1.087]}, "Hirshfeld_charge_e": 0.41, "Hirshfeld_spin": 0.47}, {"part": "CH", "count": 1, "distances_Å": {"C–C": 1.895, "C–H": 1.097}, "Hirshfeld_charge_e": 0.3, "Hirshfeld_spin": 0.29}, {"part": "F", "count": 1, "distances_Å": {"C–F": 1.305}, "Hirshfeld_charge_e": 0.05, "Hirshfeld_spin": 0.13}, {"part": "CH3", "count": 1, "distances_Å": {"C–C": 1.474, "C–H": [1.089, 1.092, 1.104]}, "Hirshfeld_charge_e": 0.24, "Hirshfeld_spin": 0.11}], "zero_point_energy_eV": 2.502, "atoms_Å": "C 0.000 0.000 0.000; C -1.352 -0.789 -1.068; F -0.713 -1.778 -1.632; C -2.440 -1.159 -0.145; H 0.766 0.162 -0.754; H 0.166 -0.812 0.703; H -0.522 0.878 0.370; H -1.416 0.086 -1.727; H -2.818 -0.297 0.402; H -3.249 -1.539 -0.793; H -2.152 -1.970 0.527"}}], "notes_on_the_results": {"doubts": ["ωB97M-V is 0.36 eV from CCSD(T) for the vertical ionisation energy, so the main value is unsure."]}, "run_times": ["search over shapes, conformers and spins, with the learned potential OrbMol-v2, 4 runs (7 to 11 atoms): 14 to 22 s each on 4 vCPUs (AMD EPYC).", "ωB97X-D3(BJ) relaxations of a neutral species, with its vibrations, and its single points in four functionals and with spin–orbit coupling, and its ions at that structure, its Hartree–Fock orbitals and its dipole in small fields, in PySCF, 8 runs (1 to 11 atoms): 6 to 435 s each on 4 vCPUs (AMD EPYC).", "CCSD(T) in a quadruple-zeta basis, in PySCF, 8 runs (10 to 11 atoms): 38 to 317 s each on 8 vCPUs (AMD EPYC).", "search over the ions' shapes, conformers and spins, with the learned potential OrbMol-v2, 6 runs (4 to 11 atoms): 24 to 128 s each on 4 vCPUs (AMD EPYC).", "ωB97X-D3(BJ) relaxations of a cation, with its vibrations, and its single points in four functionals and with spin–orbit coupling, in PySCF, 8 runs (1 to 11 atoms): 4 to 561 s each on 4 vCPUs (AMD EPYC).", "ωB97X-D3(BJ) relaxations of an anion, in PySCF (11 atoms): 156 s on 4 vCPUs (AMD EPYC).", "CCSD(T) in a quadruple-zeta basis, in PySCF, 15 runs (1 to 10 atoms): 4 to 134 s each on 4 vCPUs (AMD EPYC).", "ωB97X-D3(BJ) relaxations of an anion, with its vibrations, and its single points in four functionals and with spin–orbit coupling, in PySCF, 7 runs (1 to 10 atoms): 4 to 570 s each on 4 vCPUs (AMD EPYC)."]}